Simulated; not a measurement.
{"reaction": "Si(tBu)(OMe)3 → SiH(OMe)3 + Me2C=CH2", "what": "β-Hydride elimination from tBu in (tert-butyl)trimethoxysilane, in the gas", "ligands": {"tBu": "tert-butyl", "OMe": "methoxo"}, "about": "Each species is calculated as one uncharged molecule in vacuum, in its lowest form found, whatever its form in a real solid, liquid or vapour. Molecules are chosen to fill series, and some have never been made.", "series": ["β-Hydride elimination from tBu in M(tBu)(OMe)3, in the gas", "β-Hydride elimination from X in Si(OMe)3X, in the gas", "β-Hydride elimination from tBu in Si(tBu)Z3, in the gas"], "method": {"program": "The DFT code, in Gaussian basis sets, with all electrons and scalar relativity (X2C).", "structures": "Shapes, conformers and spins were searched with the learned potential OrbMol-v2. The lowest few of each spin were then relaxed in PBE0-D3(BJ), which also gave the harmonic vibrations. That used x2c-TZVPPall on C and H, and the energies' basis on other atoms.", "energies": "Single points on those structures, each with a search for lower electronic states, in x2c-TZVPPall (quadruple zeta from K on) with added diffuse functions, and with no counterpoise correction. Open shells are unrestricted, and so is a singlet where that lowers it. Each species has the spin that is lowest in ωB97M-V, which is the main method. ωB97M(2) is a double hybrid.", "CCSD(T)": "On restricted Hartree–Fock orbitals, in x2c-TZVPPall, plus MP2's change on going to x2c-QZVPPall with added diffuse functions. Hf to Hg instead have cc-pwCVTZ-PP and cc-pwCVQZ-PP, with core potentials. The valence is correlated, with any shells just under it, and the rest is frozen. It isn't extrapolated to a complete basis.", "thermal_terms": "An ideal gas at 1 bar, of rigid rotors with PBE0-D3(BJ)'s unscaled harmonic vibrations. The entropy of modes under about 100 cm⁻¹ is damped by Grimme's formula. Only one conformer counts, so entropies and free energies of floppy molecules are rough. All the methods share these terms, and the spin–orbit shift.", "charges_and_bond_orders": "Intrinsic charges and spin populations come from the DFT code's own form of intrinsic atomic orbitals, and bond orders are Wiberg–Mayer indices in similar orbitals.", "spin_orbit_coupling": "Only degenerate radicals' first-order lowering is counted, from their PBE0 orbitals, or for a free atom from the DFT code's built-in PBE atom."}, "check_against_measurements": "This kind of step is unchecked, as the check had no such case. On 16 measured enthalpies of reductive elimination (of H2, CH4, SiH4 or a halogen, mostly from groups 13 and 14), ωB97M-V is off by a mean of 11 kJ/mol (3.7%), and passes the marks that were set beforehand.", "check_of_the_search": "Of 139 random reactions that were searched again, with 2.5 times the effort and other random starts, 0 of 263 species and 2 of 32 saddles came out over 4 kJ/mol lower. The largest fall in a barrier was 41 kJ/mol (13%). The reaction enthalpies moved by a mean of 0.1 kJ/mol (0.04%). That leaves out 1 whose repeat hadn't ended.", "products_less_reactants": {"enthalpy_at_298_K_kJ_per_mol": {"ωB97M-V": 113.5, "PBE0-D3(BJ)": 118.6, "r²SCAN-D4": 110.5, "ωB97M(2)": 111.7, "CCSD(T)": 108.6}, "agreement": "The 5 values agree on its sign. They span 10 kJ/mol, or 9% of ωB97M-V's.", "its_parts_kJ_per_mol": {"ωB97M-V electronic energy": 126.8, "spin–orbit shift": 0.0, "PBE0-D3(BJ) zero-point energy": -14.2, "heating to 298 K": 0.9}, "PBE0-D3(BJ)_entropy_at_298_K_J_per_mol_K": 185, "ωB97M-V_Gibbs_energy_at_1_bar_kJ_per_mol": {"298 K": 58, "500 K": 21, "700 K": -17}, "D3(BJ)_dispersion's_part_of_PBE0's_value_kJ_per_mol": 22.8}, "barrier": {"path": "One step, in the reactant's spin, in which a hydrogen moves from the ligand's β carbon to the centre, through a four-membered ring. No other mechanism was searched, and one may be faster.", "search": "It's the lowest found in 40 tries with the learned potential OrbMol-v2, refined in PBE0-D3(BJ). Only the potential's own saddle, which lies close by, was followed downhill to both sides.", "check_against_measurements": "This reaction counts as unchecked, as the check had too few cases like it. A check on 9 measured activation energies (of β-hydride elimination from alkyls of B, Al and Ga, and of the decay of SiH4, Si2H6 and GeH4) missed its marks, as only 5 gave a saddle in PBE0. With ωB97M-V added for such saddles, 9 of the same cases give one, and ωB97M-V is off by a mean of 10 kJ/mol (6.3%), and most on Si2H6, whose saddle lies under its products. Its changes between like molecules are 83% off, and too few are clear for a verdict.", "from_the_separate_reactants_to_the_saddle_without_tunnelling": {"enthalpy_at_298_K_kJ_per_mol": {"ωB97M-V": 340.5, "PBE0-D3(BJ)": 328.3, "r²SCAN-D4": 318.3, "ωB97M(2)": 345.4, "CCSD(T)": 345.4}, "agreement": "The 5 values agree on its sign. They span 27 kJ/mol, or 8% of ωB97M-V's.", "its_parts_kJ_per_mol": {"ωB97M-V electronic energy": 352.2, "spin–orbit shift": 0.0, "PBE0-D3(BJ) zero-point energy": -9.0, "heating to 298 K": -2.7}, "PBE0-D3(BJ)_entropy_at_298_K_J_per_mol_K": -19, "ωB97M-V_Gibbs_energy_at_1_bar_kJ_per_mol": {"298 K": 346, "500 K": 349, "700 K": 352}, "D3(BJ)_dispersion's_part_of_PBE0's_value_kJ_per_mol": -2.1}, "saddle_in_PBE0-D3(BJ)": {"imaginary_wavenumber_cm⁻¹": 659, "breaking": [{"bond": "C–H", "length_Å": 1.72, "order": 0.21}, {"bond": "Si–C", "length_Å": 2.164, "order": 0.34}], "forming": [{"bond": "Si–H", "length_Å": 1.597, "order": 0.46}], "moving_hydrogen's_intrinsic_charge_e": -0.17, "centre's_intrinsic_charge_e": 1.56, "atoms_Å": "Si 0.000 0.000 0.000; C 2.103 1.759 1.173; C 1.924 0.282 0.950; C 1.165 -0.468 1.838; C 2.973 -0.389 0.106; H 1.293 2.181 1.769; H 3.045 1.950 1.699; H 2.138 2.294 0.222; H -0.427 -0.829 1.297; H 1.312 -1.538 1.922; H 0.682 0.003 2.685; H 2.714 -1.421 -0.137; H 3.121 0.149 -0.831; H 3.935 -0.398 0.631; C -0.572 -2.664 -0.409; O -0.142 -1.412 -0.861; H -0.979 -2.615 0.607; H -1.349 -3.042 -1.077; H 0.262 -3.373 -0.417; C -1.383 2.352 -0.002; O -1.084 1.104 0.586; H -0.508 3.004 -0.038; H -2.154 2.824 0.611; H -1.760 2.238 -1.020; C 0.896 0.440 -2.574; O 0.523 0.904 -1.307; H 1.292 1.285 -3.143; H 1.663 -0.338 -2.528; H 0.040 0.024 -3.114"}}, "rates": {"method": "Transition-state theory for this one path, with no tunnelling or recrossing. It's capped where the step or its reverse would outrun the collisions of hard spheres 5 Å across. It's the forward rate alone, in the high-pressure limit, so a small molecule at a reactor's pressure can be far slower, and a surface far faster. The rates aren't checked against measurements, and an error of 10 kJ/mol changes one 8-fold at 300 °C. The methods share their entropies, whose error can be tenfold too, and isn't in the spread.", "200 °C": {"log10_of_the_rate_per_s": {"ωB97M-V": -25.5, "PBE0-D3(BJ)": -24.1, "r²SCAN-D4": -23.0, "ωB97M(2)": -26.0, "CCSD(T)": -26.0}, "spread_across_methods_in_powers_of_ten": 3.0, "in_ωB97M-V": {"set_by": "the saddle", "ΔH_kJ_per_mol": 339, "log10_of_the_prefactor_of_exp(−ΔH/RT)_per_s": 12.0}}, "300 °C": {"log10_of_the_rate_per_s": {"ωB97M-V": -18.8, "PBE0-D3(BJ)": -17.7, "r²SCAN-D4": -16.8, "ωB97M(2)": -19.3, "CCSD(T)": -19.3}, "spread_across_methods_in_powers_of_ten": 2.5, "in_ωB97M-V": {"set_by": "the saddle", "ΔH_kJ_per_mol": 339, "log10_of_the_prefactor_of_exp(−ΔH/RT)_per_s": 12.1}}, "400 °C": {"log10_of_the_rate_per_s": {"ωB97M-V": -14.1, "PBE0-D3(BJ)": -13.2, "r²SCAN-D4": -12.4, "ωB97M(2)": -14.5, "CCSD(T)": -14.5}, "spread_across_methods_in_powers_of_ten": 2.1, "in_ωB97M-V": {"set_by": "the saddle", "ΔH_kJ_per_mol": 338, "log10_of_the_prefactor_of_exp(−ΔH/RT)_per_s": 12.1}}}, "species": [{"species": "Si(tBu)(OMe)3", "name": "(tert-butyl)trimethoxysilane", "formula": "C7H18O3Si", "spin": "singlet", "starts_relaxed": {"by the learned potential": 32, "by DFT, until clearly higher": 3}, "in_PBE0-D3(BJ)": {"bonds_to_the_centre": [{"ligand": "tBu", "count": 1, "distances_Å": {"Si–C": 1.867}, "bond_order": 0.79, "relaxed_force_constant_N_per_m": 289, "ligand's_intrinsic_charge_e": -0.28}, {"ligand": "OMe", "count": 2, "distances_Å": {"Si–O": 1.631}, "bond_order": 0.79, "relaxed_force_constant_N_per_m": 471, "ligand's_intrinsic_charge_e": -0.45}, {"ligand": "OMe", "count": 1, "distances_Å": {"Si–O": 1.642}, "bond_order": 0.76, "relaxed_force_constant_N_per_m": 450, "ligand's_intrinsic_charge_e": -0.46}], "angles_degrees": {"C–Si–O": [107, 109, 115], "O–Si–O": [105, 109, 113]}, "centre's_charge_e": {"intrinsic": 1.65, "Bader": 3.15}, "dipole_moment_D": 1.63, "highest_filled_level_eV": -7.54, "orbital_gap_eV": 7.32, "zero_point_energy_kJ_per_mol": 657.7, "entropy_at_298_K_J_per_mol_K": 535, "strongest_harmonic_infrared_bands_[cm⁻¹,km/mol]": [[1142, 168], [1153, 246], [1164, 196], [1218, 280], [3020, 173]], "atoms_Å": "Si 0.000 0.000 0.000; C 1.088 2.116 1.452; C 0.957 0.593 1.489; C 0.213 0.171 2.757; C 2.351 -0.038 1.477; H 0.114 2.611 1.494; H 1.664 2.460 2.319; H 1.602 2.455 0.551; H 0.117 -0.915 2.821; H 0.761 0.513 3.642; H -0.790 0.600 2.799; H 2.298 -1.128 1.503; H 2.914 0.253 0.587; H 2.916 0.293 2.355; C -1.066 -2.454 -0.509; O -0.064 -1.629 0.036; H -2.052 -1.989 -0.435; H -0.860 -2.674 -1.561; H -1.076 -3.395 0.043; C -2.014 1.770 -0.413; O -1.567 0.489 -0.046; H -2.946 1.672 -0.974; H -1.286 2.297 -1.037; H -2.212 2.377 0.475; C 0.473 0.187 -2.638; O 0.785 0.574 -1.321; H 1.023 0.829 -3.327; H 0.765 -0.851 -2.824; H -0.597 0.291 -2.851"}}, {"species": "SiH(OMe)3", "name": "trimethoxysilane", "formula": "C3H10O3Si", "spin": "singlet", "starts_relaxed": {"by the learned potential": 32, "by DFT, until clearly higher": 3}, "in_PBE0-D3(BJ)": {"bonds_to_the_centre": [{"ligand": "H", "count": 1, "distances_Å": {"Si–H": 1.477}, "bond_order": 0.85, "relaxed_force_constant_N_per_m": 290, "ligand's_intrinsic_charge_e": -0.2}, {"ligand": "OMe", "count": 2, "distances_Å": {"Si–O": 1.624}, "bond_order": 0.8, "relaxed_force_constant_N_per_m": 497, "ligand's_intrinsic_charge_e": -0.45}, {"ligand": "OMe", "count": 1, "distances_Å": {"Si–O": 1.636}, "bond_order": 0.75, "relaxed_force_constant_N_per_m": 469, "ligand's_intrinsic_charge_e": -0.47}], "angles_degrees": {"H–Si–O": [106, 110, 114], "O–Si–O": [106, 108, 113]}, "centre's_charge_e": {"intrinsic": 1.57, "Bader": 3.15}, "dipole_moment_D": 1.27, "highest_filled_level_eV": -8.22, "orbital_gap_eV": 8.08, "zero_point_energy_kJ_per_mol": 360.3, "entropy_at_298_K_J_per_mol_K": 430, "strongest_harmonic_infrared_bands_[cm⁻¹,km/mol]": [[875, 225], [897, 215], [1148, 541], [1218, 302], [3023, 134]], "atoms_Å": "Si 0.000 0.000 0.000; H 0.276 -0.875 -1.157; C 1.457 1.952 1.131; O 1.268 1.010 0.096; H 0.607 2.637 1.208; H 2.352 2.531 0.902; H 1.593 1.454 2.094; C -1.751 1.474 -1.395; O -1.428 0.768 -0.219; H -1.520 0.891 -2.294; H -1.207 2.421 -1.449; H -2.820 1.685 -1.387; C -1.235 -1.589 1.790; O -0.129 -0.802 1.408; H -1.082 -1.913 2.819; H -1.325 -2.478 1.158; H -2.165 -1.020 1.731"}}, {"species": "Me2C=CH2", "name": "isobutene", "formula": "C4H8", "smiles": "C=C(C)C", "spin": "singlet"}], "run_times": ["search over shapes, conformers and spins, with the learned potential OrbMol-v2, 3 runs (12 to 29 atoms): 18 to 172 s each on 4 vCPUs (AMD EPYC, Intel Xeon).", "PBE0-D3(BJ) relaxations and vibrations, in the DFT code (29 atoms): 192 s on 16 vCPUs (AMD EPYC).", "single points in four functionals, with PBE0's charges and bond orders, in the DFT code, 2 runs (29 atoms): 107 to 117 s each on 16 vCPUs (AMD EPYC).", "PBE0-D3(BJ) relaxations and vibrations, in the DFT code (17 atoms): 52 s on 8 vCPUs (AMD EPYC).", "single points in four functionals, with PBE0's charges and bond orders, in the DFT code (17 atoms): 43 s on 8 vCPUs (AMD EPYC).", "PBE0-D3(BJ) relaxations and vibrations, in the DFT code (12 atoms): 16 s on 4 vCPUs (AMD EPYC).", "single points in four functionals, with PBE0's charges and bond orders, in the DFT code (12 atoms): 53 s on 4 vCPUs (AMD EPYC).", "CCSD(T) in a triple-zeta basis, and MP2 in a quadruple-zeta one, in the DFT code, 2 runs (29 atoms): 36 to 47 s each on one H200.", "CCSD(T) in a triple-zeta basis, and MP2 in a quadruple-zeta one, in the DFT code (17 atoms): 108 s on 16 vCPUs (AMD EPYC).", "CCSD(T) in a triple-zeta basis, and MP2 in a quadruple-zeta one, in the DFT code (12 atoms): 16 s on 8 vCPUs (AMD EPYC).", "search for the saddle point, with the learned potential OrbMol-v2 (29 atoms): 1,357 s on 4 vCPUs (AMD EPYC).", "PBE0-D3(BJ) saddle search and vibrations, in the DFT code (29 atoms): 142 s on 16 vCPUs (AMD EPYC)."]}